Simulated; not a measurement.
{"formula": "Cs2VBr4Cl2", "space_group": "Fmmm", "property": "relaxed structure and formation energy", "method": {"name": "r²SCAN+U+rVV10 (U = 1 eV on V)", "program": "dft", "known_error": "On oxides and halides with a U in our tests, it missed measured formation enthalpies by 0.03 eV per atom and volumes by 2% on average. Its competing phases and elements may have used any of our builds. Put on one zero, their energies agreed within 0.13 meV per atom in nine of ten, but about one magnetic run in fifty ended in another state."}, "notes": ["A learned potential took the relaxation's first steps, and DFT finished it. No distortion of lower symmetry was looked for, except any that an order of spins or orbitals brings, so the crystal may be unstable against one.", "The hull is built from a list of measured and predicted phases of these elements, in the same method. Most of those were relaxed by a learned potential and then loosely by DFT, which in a few left the potential's cell as it was.", "The energies of the metals with a U, and of O₂, F₂ and Cl₂, each have a shift that is fitted to measured formation enthalpies.", "A label such as Br1 counts that element's sites, in the structure's order.", "The formation energy is relative to bcc Cs, V's fitted energy, solid Br₂ and Cl₂'s fitted energy.", "In our tests on five chlorides and bromides, the gap in r²SCAN with a U was up to 1.5 eV too narrow.", "r²SCAN+U+rVV10 can choose the wrong magnetic order, or give one to a crystal that really has none.", "A U can give moments to a compound with one d electron that really has none, as it does the metal SrVO₃, and VO₂, whose ions really pair.", "With a U, an order of the d orbitals can distort a crystal far more than it really does."], "caution": "Some of these results are doubtful; see the notes after them.", "values": {"formation_energy_eV_per_atom": -1.575, "energy_above_hull_meV_per_atom": 11, "band_gap_eV": 0.7, "gap_is_direct": false, "least_direct_gap_eV": 0.85, "density_g_per_cm3": 4.12, "volume_Å3_per_atom": 31.66, "magnetic_order": "ferromagnetic", "kind_of_order_is_decided_in_this_method": false, "net_moment_μB_per_formula_unit": 1.0, "dimensions_of_bonding": 3, "is_polar": false, "nearest_neighbours_Å": {"V–Cl": 2.3, "V–Br": 2.49, "Cs–Br": 3.68}, "neighbours": {"Cs": "8 Br (4 at 3.68 and 4 at 3.70 Å) and 4 Cl at 3.71 Å [CsBr₈Cl₄ cuboctahedron]", "V": "2 Cl at 2.30 Å and 4 Br (2 at 2.49 and 2 at 2.51 Å) [VCl₂Br₄ octahedron]", "Br1": "1 V at 2.49 Å and 4 Cs at 3.70 Å", "Br2": "1 V at 2.51 Å and 4 Cs at 3.68 Å", "Cl": "1 V at 2.30 Å and 4 Cs at 3.71 Å"}, "lowest_mixture_of_other_formulas": [{"formula": "Cs3V2Br9", "space_group": "P6_3/mmc", "share_of_atoms": 0.432, "formation_energy_eV_per_atom": -1.555, "structure_is_by_analogy": true}, {"formula": "Cs3V2Cl9", "space_group": "P6_3/mmc", "share_of_atoms": 0.346, "formation_energy_eV_per_atom": -1.935, "structure_is_from": "the Materials Project"}, {"formula": "CsBr3", "space_group": "Pnma", "share_of_atoms": 0.222, "formation_energy_eV_per_atom": -1.102, "structure_is_from": "the Materials Project"}], "energy_above_that_mixture_meV_per_atom": 11}, "structure": {"cell": {"a": 10.392, "b": 10.421, "c": 10.525}, "sites": [["Cs", "8f", 0.25, 0.25, 0.25], ["V", "4a", 0, 0, 0], ["Br", "8g", 0.24, 0, 0], ["Br", "8i", 0, 0, 0.2386], ["Cl", "8h", 0, 0.2209, 0]], "relaxed_in": "r²SCAN+U+rVV10 (U = 1 eV on V)", "before_relaxation": {"source": "a calculated one from the Alexandria database", "space_group": "I4/mmm", "cell": {"a": 7.68, "c": 10.838}, "sites": [["Cs", "4d", 0, 0.5, 0.25], ["V", "2a", 0, 0, 0], ["Br", "8h", 0.2317, 0.2317, 0], ["Cl", "4e", 0, 0, 0.2132]]}}, "notes_on_the_results": {"notes": ["The crystal's structure is within 0.1 Å of space group I4/mmm.", "The crystal's relaxation began in space group I4/mmm with 9 atoms in the primitive cell, and didn't keep that symmetry.", "The magnetic order is undecided, since the lowest states are too close to rank with confidence. The spins lie 7.4 Å or more apart and hardly couple, so they would be paramagnetic at all but the lowest temperatures.", "The gap depends on the order: in r²SCAN+U+rVV10 and on the same k-points, another state, with opposed spins and no net moment, has a gap that is 0.13 eV wider.", "Occupations of the d shells' natural orbitals, out of 1 for each spin, with U = 1 eV on V: V, majority 0.99, 0.45, 0.43, 0.21, 0.19 and minority 0.36, 0.35, 0.15 × 2, 0.10.", "The electrons with a U may settle in several states, and this is the lowest that a search found in this cell. The orbitals with a U have less symmetry than the starting structure, and the atoms were free to follow.", "The band gap runs from the top of the valence bands at Γ in the minority spin to the bottom of the conduction bands at the zone-boundary point k = (0, 0, 1) in the other. The least direct gap within one spin lies at Γ. Here k is in the reciprocal axes of the conventional cell."]}, "run_times": {"relaxation_and_ground_state": ["The learned potential PET-OMat, first guess at the structure, which DFT may not use (9 atoms): 7 s on 4 vCPUs (Intel Xeon).", "r²SCAN+U+rVV10 single point, 10 runs (9 atoms): from 8 s to 18 s (both of those: 3×3×3 k-mesh, spin-polarised) on 4 vCPUs (AMD EPYC), summing to 2.2 min.", "r²SCAN+U+rVV10 single point, 5 runs (spin-polarised): from 10 s (18 atoms, 24 k-points, light settings) to 16 s (18 atoms, 30 k-points, light settings) on 16 vCPUs, summing to 61 s.", "r²SCAN+U+rVV10 search for the lowest filling of the orbitals, 3 runs (9 atoms, 2×2×2 k-mesh, spin-polarised, light settings): 22 s to 3.4 min each on 4 vCPUs (AMD EPYC), summing to 6.8 min.", "r²SCAN+U+rVV10 relaxation, 6 runs (spin-polarised): from 12 s (9 atoms, 128 k-points, 2 steps) to 25 s (18 atoms, 64 k-points, 2 steps) on 16 vCPUs, summing to 1.9 min.", "r²SCAN+U+rVV10 single point with band energies, 2 runs (9 atoms, 128 k-points, spin-polarised): 12 s (bands at 10 k-points) and 19 s (bands at 129 k-points) on 16 vCPUs (AMD EPYC).", "Together these used 92 vCPU-minutes."]}}